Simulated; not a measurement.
{"formula": "Ba6AgAu2N", "space_group": "R3", "property": "orbital make-up of the electronic states", "method": {"name": "r²SCAN, with Löwdin's projections of the states", "program": "our DFT code", "known_error": "In our tests on 61 crystals, our DFT code and VASP agreed within 0.05 eV on a centre and 1 point on a share nine times in ten, but another choice of orbitals often changes a share by 10 to 60% of itself, and typically moves a centre by 0.1 eV, or by 0.3 for an early metal's d and 0.7 for a metal's p."}, "notes": ["Our DFT code projects the states on free atoms' orbitals, made orthogonal by Löwdin's method, and our own script averages over energy, so counts and shares are approximate.", "A shell's centre is the mean energy of the middle 80% of its filled states, over all its element's atoms, and its marks are the means around their 10% and 90% points. Its count includes its share of the bonds, so a formally empty shell has one too.", "What a shell has below the lowest energy that is counted, as in the 2s bands of N, O and F, is left out, so its count can be short.", "Energies are from the Fermi level, and states are counted down to −12 eV, or −17 for Ba 5p. A shell may have gaps between its marks, so its centre is a mean and needn't be a level. Weight in a distant band can pull a mark far out, and the centre too.", "Densities of states are of both spins, and are converged to about 5%, except beside narrow peaks and in dips. Those at the Fermi level are averaged over about 0.1 eV, so beside a steep edge they take in its tail.", "The rest of the states lies in shells that aren't named, such as most elements' outer s, or in no orbital, as between the atoms. Most metals' empty p shells aren't projected on, so their neighbours' counts and shares take in part of that weight.", "The empty d shell of Ba is projected on for the shares, and not for the counts.", "The d shell of Ba is wide enough to take in part of the neighbours' states, so its weight at the Fermi level can be too high.", "These states are calculated without spin–orbit coupling, which would split Au 5d and Ba 5p."], "structure": {"cell": {"a": 7.893, "c": 22.071}, "sites": [["Ba", "9b", 0.0074, 0.7174, 0], ["Ba", "9b", 0.0492, 0.3717, 0.5154], ["Ag", "3a", 0, 0, 0.4241], ["Au", "3a", 0, 0, 0.1102], ["Au", "3a", 0, 0, 0.5942], ["N", "3a", 0, 0, 0.9204]], "relaxed_in": "r²SCAN", "starting_structure": "a calculated one from the Alexandria database"}, "values": {"filled_shells": {"Ba 5p": {"electrons_per_atom": 6.0, "centre_eV": -14.28, "lower_mark_eV": -14.7, "upper_mark_eV": -13.9}, "Ag 4d": {"electrons_per_atom": 9.9, "centre_eV": -4.95, "lower_mark_eV": -5.0, "upper_mark_eV": -4.8}, "Au 5d": {"electrons_per_atom": 9.8, "centre_eV": -4.75, "lower_mark_eV": -4.9, "upper_mark_eV": -4.6}, "N 2p": {"electrons_per_atom": 4.8, "centre_eV": -1.83, "lower_mark_eV": -2.1, "upper_mark_eV": -1.3}}, "states_at_the_fermi_level_per_eV_per_atom": 0.73, "mean_states_per_eV_per_atom_in_ranges_from_the_fermi_level": {"−1.5 to 0 eV": 0.4, "−0.3 to 0 eV": 0.73, "0 to 0.3 eV": 0.74, "0 to 1.5 eV": 1.03}, "shares_at_the_fermi_level_percent": {"Ba 5d": 64, "N 2p": 3, "Au 5d": 1, "the rest": 32}, "states_at_the_fermi_level_per_eV_per_atom_of_its_element": {"Ba 5d": 0.79, "Ag 4d": 0.014, "Au 5d": 0.029, "N 2p": 0.21}}, "ground_state": {"method": "r²SCAN", "program": "our DFT code", "energy_above_hull_meV_per_atom": 88, "magnetic_order": "none"}, "notes_on_the_results": {"notes": ["Within 1.5 eV of the Fermi level the density of states, per eV and atom and averaged over about 0.1 eV, is highest (1.35) at +0.95 eV. Unaveraged, it is under 0.002, as in a gap or a very light band, from about −1.43 to −0.98 eV."]}, "run_times": {"this_property": ["Our DFT code, r²SCAN single point with density of states, 2 runs (10 atoms, 6×6×6 k-mesh, 10×10×10 k-mesh for the density of states): 69 to 90 s each on 16 vCPUs.", "Of these, the runs added for the analysis of the shells (methods run: r²SCAN) used 18 vCPU-minutes.", "Of these, the runs added for the analysis of the Fermi level (methods run: r²SCAN) used 24 vCPU-minutes.", "A calculation may also rest on runs that weren't added for it."]}}